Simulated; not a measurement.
{"material": "amorphous Ho₂O₃ on Ge₇Sn", "family": "amorphous insulators on silicon, germanium and other cubic channels", "design": {"channel": "Ge7Sn", "host": "Ho", "guest": null, "share": 0.3, "nitrogen": 0}, "what": "one periodic stack of amorphous Ho₂O₃ and Ge₇Sn(001), with two interfaces", "formula": "Ho50Sn12Ge76O91", "method": "A stack is periodic, with two abrupt interfaces on Ge₇Sn(001), and has no native oxide, interlayer, hydrogen or fixed charge. The insulator has just enough extra anions to take the electrons of the faces' cut bonds. The channel is an unstrained, ordered cell of eight atoms, and not a random alloy. The insulator was melted and quenched between the faces by the learned potential PET-MAD, with every mass set to 25 u, under restraints that keep the channel whole, its back bonds free of anions, the anions apart and the film unpolarised. Then r²SCAN relaxed it for up to about eight steps at one k-point, with the channel's inner planes held, and lined up the two sides by the potentials at their atoms. The insulator's edges are medians over 6 cells of the glass alone, which PET-MAD quenched and r²SCAN relaxed. They are from PBE0 with 1/ε∞ of exact exchange, in one snapshot of PET-MAD's zero-point and 300 K vibrations. The channel's edges are HSE06's at r²SCAN's lattice, with the valence edge raised as spin–orbit coupling raises r²SCAN's. The code is our DFT code, but for the channel's lattice and spin–orbit shift and the glass's ε∞, which are VASP's.", "check_against_measurements": {"summary": "This method failed its check, against internal photoemission from one group on 12 channels and photoemission from seven groups on silicon. Between channels, a change in the insulator's conduction edge over the channel's valence edge was 0.68 eV off (root mean square), where 0.5 was allowed and predicting no change gives 0.70. A change of insulator was 0.69 eV off for electrons, against 0.64, and 0.87 for holes, against 0.92. Without silica, both were about twice as far off as predicting no change. Against internal photoemission, the conduction edges of insulators other than silica lay 0.5 eV too low on silicon, on average, and 0.5 eV too high on germanium. Barriers for holes were 0.7 eV too high on average, and Al₂O₃'s and HfO₂'s on silicon 0.9 to 2.3 eV too high. Nine of the alloy channels weren't compared, SiGe among them. The channel's gap, which the barrier for electrons subtracts, is unchecked, as are the density, the permittivity and the bonds.", "properties": {}}, "known_limit": "Where our DFT code holds a lanthanide's 4f shell in the core, it uses pslibrary's PAW files with an added f projector. That projector was set by agreement with VASP, so a repeat in VASP isn't wholly independent.", "caveats": ["The potential feels no long-range field, and it sets where the ions near the interface end up, and so the interface's dipole. Melting eight pairs again in r²SCAN moved their mean barriers by up to 0.7 eV, and the standard errors leave that out.", "A stack has a gap if r²SCAN gives it over 0.3 eV at its one k-point. The others are averaged in, and the mean is unsound if they are the majority.", "The learned potential treated Ho as Y. DFT has Ho with its 4f shell in the core, so the edges leave out any 4f levels.", "By our own rule, a cell is partly crystallised if its cations' strongest Bragg peak is over half a perfect crystal's. Glassy ones have 0.15 to 0.4 of it, and some lie between.", "The hybrid's gaps of these glasses can miss those of real films by about 2 eV either way. Silica's is 9.9 eV against a measured 8.9 (Afanas'ev and Stesmans, 2000)."], "caution": "Some of these results are doubtful; see the notes after them.", "this_stack": {"electron_barrier_ev": 2.928, "hole_barrier_ev": 2.297, "r2scan_gap_at_one_k_point_ev": 0.558}, "mean_of_all_stacks": {"electron_barrier_ev": 2.734, "hole_barrier_ev": 2.49, "percent_with_a_gap": 100.0}, "partly_crystallised": false, "strongest_bragg_peak_of_the_cations": 0.324, "mean_atom_of_the_channel_faces": {"bonds_to_insulator_anions": 2.0, "bonds_to_insulator_cations": 0.0, "bonds_along_the_face": 0.0, "share_with_under_four_bonds": 0.062}, "largest_force_left_ev_angstrom": 0.665, "quench_ps": 13.8, "structure_from_learned_potential": {"lattice_angstrom": [[11.592, 0.0, 0.0], [0.0, 11.592, 0.0], [0.0, 0.0, 33.234]], "sites_fractional": [["Ge", 0.0377, 0.0098, 0.4448], ["Ge", 0.2409, 0.2279, 0.4349], ["Ge", 0.0378, 0.4662, 0.4475], ["Ge", 0.2736, 0.7899, 0.441], ["Ge", 0.5029, 0.9617, 0.4442], ["Ge", 0.7145, 0.1973, 0.4525], ["Ge", 0.5516, 0.5387, 0.4337], ["Ge", 0.7435, 0.7551, 0.4401], ["Ge", 0.1282, 0.3636, 0.3915], ["Sn", 0.3971, 0.1135, 0.3943], ["Ge", 0.1263, 0.8759, 0.3942], ["Sn", 0.3764, 0.6291, 0.3948], ["Ge", 0.642, 0.3671, 0.4002], ["Sn", 0.8756, 0.1192, 0.4015], ["Ge", 0.6273, 0.8693, 0.3911], ["Sn", 0.892, 0.6103, 0.4047], ["Ge", 0.9976, 0.2477, 0.3502], ["Ge", 0.2497, 0.9985, 0.3496], ["Ge", 0.0009, 0.7475, 0.3527], ["Ge", 0.2461, 0.4952, 0.3497], ["Ge", 0.5099, 0.2614, 0.3508], ["Ge", 0.7493, 0.9986, 0.3504], ["Ge", 0.5022, 0.7532, 0.3473], ["Ge", 0.7563, 0.4973, 0.3531], ["Ge", 0.125, 0.125, 0.3066], ["Ge", 0.375, 0.375, 0.3066], ["Ge", 0.125, 0.625, 0.3066], ["Ge", 0.375, 0.875, 0.3066], ["Ge", 0.625, 0.125, 0.3066], ["Ge", 0.875, 0.375, 0.3066], ["Ge", 0.625, 0.625, 0.3066], ["Ge", 0.875, 0.875, 0.3066], ["Ge", 0.0041, 0.9959, 0.2645], ["Ge", 0.2459, 0.2541, 0.2645], ["Ge", 0.0041, 0.4959, 0.2645], ["Ge", 0.2459, 0.7541, 0.2645], ["Ge", 0.5041, 0.9959, 0.2645], ["Ge", 0.7459, 0.2541, 0.2645], ["Ge", 0.5041, 0.4959, 0.2645], ["Ge", 0.7459, 0.7541, 0.2645], ["Ge", 0.125, 0.375, 0.2194], ["Sn", 0.375, 0.125, 0.2194], ["Ge", 0.125, 0.875, 0.2194], ["Sn", 0.375, 0.625, 0.2194], ["Ge", 0.625, 0.375, 0.2194], ["Sn", 0.875, 0.125, 0.2194], ["Ge", 0.625, 0.875, 0.2194], ["Sn", 0.875, 0.625, 0.2194], ["Ge", 0.0041, 0.2541, 0.1744], ["Ge", 0.2459, 0.9959, 0.1744], ["Ge", 0.0041, 0.7541, 0.1744], ["Ge", 0.2459, 0.4959, 0.1744], ["Ge", 0.5041, 0.2541, 0.1744], ["Ge", 0.7459, 0.9959, 0.1744], ["Ge", 0.5041, 0.7541, 0.1744], ["Ge", 0.7459, 0.4959, 0.1744], ["Ge", 0.125, 0.125, 0.1322], ["Ge", 0.375, 0.375, 0.1322], ["Ge", 0.125, 0.625, 0.1322], ["Ge", 0.375, 0.875, 0.1322], ["Ge", 0.625, 0.125, 0.1322], ["Ge", 0.875, 0.375, 0.1322], ["Ge", 0.625, 0.625, 0.1322], ["Ge", 0.875, 0.875, 0.1322], ["Ge", 0.0121, 0.989, 0.0895], ["Ge", 0.2429, 0.2583, 0.0878], ["Ge", 0.9912, 0.5088, 0.0912], ["Ge", 0.2545, 0.7439, 0.0903], ["Ge", 0.4963, 0.0069, 0.0886], ["Ge", 0.752, 0.2485, 0.0904], ["Ge", 0.5069, 0.4936, 0.0884], ["Ge", 0.745, 0.7562, 0.0884], ["Ge", 0.1137, 0.3915, 0.0491], ["Sn", 0.3686, 0.1334, 0.0386], ["Ge", 0.1318, 0.8601, 0.0468], ["Sn", 0.3808, 0.6214, 0.0405], ["Ge", 0.6457, 0.3838, 0.0465], ["Sn", 0.8811, 0.1157, 0.0451], ["Ge", 0.6202, 0.8806, 0.0465], ["Sn", 0.8549, 0.6168, 0.0398], ["Ge", 0.9807, 0.2823, 0.0057], ["Ge", 0.268, 0.9586, 0.0009], ["Ge", 0.0109, 0.7392, 0.9995], ["Ge", 0.2137, 0.5186, 0.9998], ["Ge", 0.5386, 0.2486, 0.0017], ["Ge", 0.7325, 0.0072, 0.9988], ["Ge", 0.497, 0.7762, 0.9985], ["Ge", 0.7473, 0.479, 0.9854], ["O", 0.7187, 0.5042, 0.7157], ["Ho", 0.3986, 0.4019, 0.5176], ["O", 0.7512, 0.7472, 0.7338], ["Ho", 0.9922, 0.0048, 0.56], ["O", 0.5573, 0.3302, 0.5459], ["O", 0.1268, 0.6079, 0.6205], ["Ho", 0.4603, 0.1717, 0.5727], ["Ho", 0.1104, 0.6816, 0.8031], ["O", 0.3141, 0.1991, 0.9088], ["O", 0.9917, 0.7835, 0.8663], ["O", 0.4893, 0.6658, 0.8257], ["O", 0.0454, 0.2435, 0.9603], ["O", 0.3693, 0.8121, 0.6411], ["O", 0.6612, 0.5718, 0.643], ["O", 0.0711, 0.1215, 0.8036], ["O", 0.7664, 0.9982, 0.9474], ["Ho", 0.4772, 0.6968, 0.5116], ["O", 0.9188, 0.6649, 0.7977], ["Ho", 0.6826, 0.989, 0.5155], ["Ho", 0.905, 0.1653, 0.8361], ["O", 0.5723, 0.8386, 0.7807], ["Ho", 0.0921, 0.9462, 0.8361], ["Ho", 0.2714, 0.4849, 0.6049], ["O", 0.1193, 0.461, 0.5574], ["Ho", 0.127, 0.9507, 0.7233], ["O", 0.2749, 0.6031, 0.7798], ["O", 0.434, 0.0286, 0.8144], ["O", 0.8691, 0.3699, 0.9809], ["O", 0.6845, 0.28, 0.7141], ["O", 0.891, 0.2689, 0.7763], ["O", 0.1614, 0.0716, 0.6404], ["O", 0.1294, 0.406, 0.7406], ["O", 0.9717, 0.6556, 0.5409], ["O", 0.2204, 0.8101, 0.8301], ["O", 0.5781, 0.7389, 0.958], ["Ho", 0.6125, 0.4772, 0.5889], ["O", 0.3431, 0.5732, 0.5434], ["Ho", 0.233, 0.976, 0.5124], ["Ho", 0.2738, 0.2169, 0.6631], ["Ho", 0.1327, 0.1188, 0.9185], ["O", 0.4437, 0.8539, 0.8758], ["Ho", 0.568, 0.1871, 0.6731], ["O", 0.2729, 0.7699, 0.4956], ["Ho", 0.1334, 0.292, 0.5283], ["O", 0.627, 0.6612, 0.4574], ["Ho", 0.8569, 0.8386, 0.78], ["O", 0.1544, 0.1123, 0.458], ["O", 0.6032, 0.68, 0.561], ["Ho", 0.7004, 0.3684, 0.7732], ["Ho", 0.6367, 0.0205, 0.8134], ["O", 0.8143, 0.2579, 0.8891], ["O", 0.4244, 0.3107, 0.6922], ["O", 0.5301, 0.8855, 0.4916], ["O", 0.4154, 0.1186, 0.6324], ["O", 0.5914, 0.0791, 0.8789], ["Ho", 0.9799, 0.1297, 0.6514], ["O", 0.1413, 0.5637, 0.4664], ["O", 0.9882, 0.0311, 0.8869], ["Ho", 0.0547, 0.7862, 0.6246], ["Ho", 0.9526, 0.3578, 0.9135], ["O", 0.6025, 0.0848, 0.4621], ["Ho", 0.3732, 0.0914, 0.7549], ["O", 0.3107, 0.8941, 0.7446], ["O", 0.7602, 0.103, 0.6654], ["O", 0.4515, 0.5322, 0.6231], ["Ho", 0.7925, 0.3823, 0.6703], ["O", 0.1486, 0.8786, 0.5734], ["O", 0.9013, 0.1584, 0.588], ["Ho", 0.8599, 0.8892, 0.8965], ["Ho", 0.0954, 0.4766, 0.683], ["O", 0.3185, 0.3123, 0.5683], ["Ho", 0.0645, 0.2325, 0.7485], ["Ho", 0.5287, 0.7175, 0.6302], ["Ho", 0.6122, 0.8816, 0.7188], ["O", 0.2249, 0.0494, 0.863], ["O", 0.2774, 0.2987, 0.4813], ["O", 0.3696, 0.0156, 0.5542], ["Ho", 0.7519, 0.2496, 0.5656], ["O", 0.7079, 0.5204, 0.8122], ["O", 0.1351, 0.1137, 0.5437], ["Ho", 0.3957, 0.832, 0.8088], ["O", 0.6415, 0.3195, 0.6282], ["Ho", 0.833, 0.6083, 0.8498], ["Ho", 0.2915, 0.9634, 0.6123], ["Ho", 0.2263, 0.2342, 0.8399], ["Ho", 0.3127, 0.7294, 0.7005], ["Ho", 0.6045, 0.6358, 0.7727], ["O", 0.3897, 0.8791, 0.9827], ["O", 0.1346, 0.8012, 0.6838], ["O", 0.7704, 0.8237, 0.4866], ["O", 0.7657, 0.1746, 0.503], ["Ho", 0.8059, 0.7323, 0.5488], ["O", 0.9356, 0.5383, 0.901], ["O", 0.6386, 0.1317, 0.9906], ["O", 0.2947, 0.2559, 0.7798], ["O", 0.2472, 0.4369, 0.9585], ["O", 0.8218, 0.9722, 0.8335], ["O", 0.2867, 0.5422, 0.6931], ["Ho", 0.5247, 0.487, 0.6885], ["O", 0.6394, 0.084, 0.5733], ["O", 0.1577, 0.5896, 0.8591], ["Ho", 0.0704, 0.6648, 0.908], ["O", 0.8117, 0.9168, 0.5569], ["O", 0.4369, 0.5575, 0.9024], ["Ho", 0.7586, 0.9722, 0.6198], ["O", 0.7446, 0.9757, 0.7536], ["O", 0.9536, 0.2918, 0.6863], ["O", 0.6922, 0.1878, 0.7971], ["O", 0.6671, 0.8347, 0.652], ["O", 0.9788, 0.0708, 0.7159], ["O", 0.8767, 0.7091, 0.6126], ["O", 0.9208, 0.5257, 0.6617], ["O", 0.0083, 0.3583, 0.4827], ["O", 0.5261, 0.0565, 0.7188], ["Ho", 0.4062, 0.0323, 0.8819], ["O", 0.0599, 0.2659, 0.8726], ["Ho", 0.3392, 0.5619, 0.845], ["Ho", 0.3836, 0.3773, 0.9182], ["O", 0.9465, 0.9493, 0.6258], ["O", 0.8014, 0.4323, 0.5793], ["Ho", 0.6811, 0.1695, 0.9214], ["O", 0.7345, 0.7468, 0.8759], ["O", 0.5402, 0.2949, 0.9507], ["O", 0.0415, 0.8651, 0.7745], ["O", 0.1176, 0.6311, 0.9795], ["O", 0.5079, 0.6904, 0.7014], ["O", 0.4886, 0.5236, 0.4817], ["Ho", 0.7886, 0.6619, 0.6766], ["Ho", 0.5485, 0.7098, 0.8917], ["O", 0.9694, 0.7931, 0.9529], ["O", 0.3334, 0.3824, 0.8551], ["O", 0.3418, 0.9326, 0.4496], ["Ho", 0.1542, 0.6318, 0.5252], ["O", 0.036, 0.9449, 0.4929], ["O", 0.2168, 0.1258, 0.7181], ["Ho", 0.8018, 0.1374, 0.7329], ["Ho", 0.963, 0.5303, 0.5925], ["Ho", 0.3162, 0.4317, 0.7509], ["O", 0.1725, 0.3589, 0.6418], ["O", 0.191, 0.9863, 0.9583], ["O", 0.5104, 0.4732, 0.7554]]}, "structure_after_r2scan": {"lattice_angstrom": [[11.592, 0.0, 0.0], [0.0, 11.592, 0.0], [0.0, 0.0, 33.234]], "sites_fractional": [["Ge", 0.0278, 0.0097, 0.4458], ["Ge", 0.231, 0.2274, 0.4385], ["Ge", 0.0409, 0.4711, 0.4499], ["Ge", 0.2691, 0.7976, 0.4418], ["Ge", 0.5078, 0.9433, 0.446], ["Ge", 0.6965, 0.193, 0.4521], ["Ge", 0.5395, 0.5404, 0.4346], ["Ge", 0.737, 0.7544, 0.4412], ["Ge", 0.1264, 0.3659, 0.3915], ["Sn", 0.3794, 0.124, 0.3921], ["Ge", 0.1198, 0.878, 0.3957], ["Sn", 0.3697, 0.6338, 0.3959], ["Ge", 0.6328, 0.3688, 0.4024], ["Sn", 0.8688, 0.123, 0.4038], ["Ge", 0.6263, 0.8697, 0.3892], ["Sn", 0.8906, 0.6115, 0.4046], ["Ge", 0.996, 0.2478, 0.3507], ["Ge", 0.2441, 0.9946, 0.3495], ["Ge", 0.0014, 0.7479, 0.3523], ["Ge", 0.2462, 0.4952, 0.3497], ["Ge", 0.5104, 0.2606, 0.3509], ["Ge", 0.7505, 0.001, 0.3502], ["Ge", 0.4993, 0.7516, 0.3473], ["Ge", 0.7539, 0.4945, 0.3538], ["Ge", 0.125, 0.125, 0.3066], ["Ge", 0.375, 0.375, 0.3066], ["Ge", 0.125, 0.625, 0.3066], ["Ge", 0.375, 0.875, 0.3066], ["Ge", 0.625, 0.125, 0.3066], ["Ge", 0.875, 0.375, 0.3066], ["Ge", 0.625, 0.625, 0.3066], ["Ge", 0.875, 0.875, 0.3066], ["Ge", 0.0041, 0.9959, 0.2645], ["Ge", 0.2459, 0.2541, 0.2645], ["Ge", 0.0041, 0.4959, 0.2645], ["Ge", 0.2459, 0.7541, 0.2645], ["Ge", 0.5041, 0.9959, 0.2645], ["Ge", 0.7459, 0.2541, 0.2645], ["Ge", 0.5041, 0.4959, 0.2645], ["Ge", 0.7459, 0.7541, 0.2645], ["Ge", 0.125, 0.375, 0.2194], ["Sn", 0.375, 0.125, 0.2194], ["Ge", 0.125, 0.875, 0.2194], ["Sn", 0.375, 0.625, 0.2194], ["Ge", 0.625, 0.375, 0.2194], ["Sn", 0.875, 0.125, 0.2194], ["Ge", 0.625, 0.875, 0.2194], ["Sn", 0.875, 0.625, 0.2194], ["Ge", 0.0041, 0.2541, 0.1744], ["Ge", 0.2459, 0.9959, 0.1744], ["Ge", 0.0041, 0.7541, 0.1744], ["Ge", 0.2459, 0.4959, 0.1744], ["Ge", 0.5041, 0.2541, 0.1744], ["Ge", 0.7459, 0.9959, 0.1744], ["Ge", 0.5041, 0.7541, 0.1744], ["Ge", 0.7459, 0.4959, 0.1744], ["Ge", 0.125, 0.125, 0.1322], ["Ge", 0.375, 0.375, 0.1322], ["Ge", 0.125, 0.625, 0.1322], ["Ge", 0.375, 0.875, 0.1322], ["Ge", 0.625, 0.125, 0.1322], ["Ge", 0.875, 0.375, 0.1322], ["Ge", 0.625, 0.625, 0.1322], ["Ge", 0.875, 0.875, 0.1322], ["Ge", 0.0122, 0.9886, 0.0892], ["Ge", 0.2439, 0.2583, 0.0881], ["Ge", 0.9944, 0.5063, 0.0905], ["Ge", 0.2531, 0.7433, 0.09], ["Ge", 0.4998, 0.0054, 0.0881], ["Ge", 0.7504, 0.2482, 0.0897], ["Ge", 0.5057, 0.4939, 0.0874], ["Ge", 0.7461, 0.7549, 0.0883], ["Ge", 0.1169, 0.3888, 0.0476], ["Sn", 0.3719, 0.1351, 0.0387], ["Ge", 0.1327, 0.8601, 0.0458], ["Sn", 0.3798, 0.6236, 0.0385], ["Ge", 0.6458, 0.3843, 0.0455], ["Sn", 0.8818, 0.1167, 0.0437], ["Ge", 0.6219, 0.8782, 0.0449], ["Sn", 0.857, 0.6154, 0.04], ["Ge", 0.9837, 0.2809, 0.0041], ["Ge", 0.2747, 0.9592, 0.0024], ["Ge", 0.0112, 0.7358, 0.9988], ["Ge", 0.2144, 0.5155, 0.9974], ["Ge", 0.5378, 0.2507, 0.9997], ["Ge", 0.7315, 0.0098, 0.9977], ["Ge", 0.4978, 0.7778, 0.9957], ["Ge", 0.7533, 0.477, 0.9856], ["O", 0.6926, 0.5229, 0.7168], ["Ho", 0.3813, 0.4122, 0.5199], ["O", 0.7459, 0.7628, 0.7338], ["Ho", 0.9634, 0.0168, 0.562], ["O", 0.5376, 0.3414, 0.5462], ["O", 0.1197, 0.6475, 0.6018], ["Ho", 0.4393, 0.1902, 0.5791], ["Ho", 0.0909, 0.6687, 0.806], ["O", 0.3118, 0.2003, 0.9056], ["O", 0.9862, 0.775, 0.8656], ["O", 0.4706, 0.6725, 0.8198], ["O", 0.048, 0.2405, 0.9585], ["O", 0.3643, 0.8311, 0.6408], ["O", 0.6505, 0.5713, 0.6435], ["O", 0.0874, 0.0881, 0.8044], ["O", 0.7615, 0.9975, 0.9456], ["Ho", 0.4588, 0.6967, 0.5149], ["O", 0.9024, 0.6577, 0.7979], ["Ho", 0.662, 0.997, 0.5188], ["Ho", 0.9194, 0.1458, 0.8396], ["O", 0.5629, 0.855, 0.7766], ["Ho", 0.1012, 0.9246, 0.8397], ["Ho", 0.2534, 0.5097, 0.6087], ["O", 0.0992, 0.4702, 0.5577], ["Ho", 0.1062, 0.945, 0.7294], ["O", 0.2291, 0.5614, 0.7793], ["O", 0.4244, 0.0383, 0.8174], ["O", 0.8739, 0.3687, 0.9785], ["O", 0.6658, 0.2988, 0.7112], ["O", 0.907, 0.2398, 0.7819], ["O", 0.1384, 0.1127, 0.6353], ["O", 0.1484, 0.3586, 0.7254], ["O", 0.9434, 0.6499, 0.5373], ["O", 0.2236, 0.7842, 0.8284], ["O", 0.5707, 0.7373, 0.9533], ["Ho", 0.5954, 0.4853, 0.5895], ["O", 0.3292, 0.5836, 0.5446], ["Ho", 0.2058, 0.987, 0.5197], ["Ho", 0.243, 0.2424, 0.6691], ["Ho", 0.1332, 0.1091, 0.9191], ["O", 0.4491, 0.8556, 0.8745], ["Ho", 0.5441, 0.1944, 0.6779], ["O", 0.2598, 0.7877, 0.4959], ["Ho", 0.1267, 0.3036, 0.5323], ["O", 0.6231, 0.6573, 0.4567], ["Ho", 0.8414, 0.8398, 0.7864], ["O", 0.152, 0.1049, 0.4579], ["O", 0.5901, 0.6774, 0.5617], ["Ho", 0.6489, 0.3878, 0.7706], ["Ho", 0.6269, 0.0408, 0.8122], ["O", 0.8227, 0.2445, 0.8887], ["O", 0.4012, 0.3288, 0.6954], ["O", 0.52, 0.8809, 0.4949], ["O", 0.3874, 0.1387, 0.6377], ["O", 0.5868, 0.093, 0.8772], ["Ho", 0.9633, 0.1328, 0.6537], ["O", 0.1392, 0.5686, 0.4701], ["O", 0.9929, 0.0158, 0.8873], ["Ho", 0.0353, 0.802, 0.6238], ["Ho", 0.9567, 0.3489, 0.9114], ["O", 0.5801, 0.081, 0.4596], ["Ho", 0.3535, 0.0729, 0.7559], ["O", 0.29, 0.8889, 0.7474], ["O", 0.7081, 0.0753, 0.6755], ["O", 0.4395, 0.5395, 0.6236], ["Ho", 0.7688, 0.3984, 0.6676], ["O", 0.1254, 0.9044, 0.575], ["O", 0.8584, 0.1521, 0.5934], ["Ho", 0.8546, 0.8838, 0.8965], ["Ho", 0.0838, 0.4867, 0.6881], ["O", 0.2993, 0.3256, 0.5695], ["Ho", 0.0724, 0.2078, 0.7538], ["Ho", 0.5166, 0.7239, 0.6324], ["Ho", 0.631, 0.9167, 0.7172], ["O", 0.2291, 0.0291, 0.8678], ["O", 0.2679, 0.2983, 0.4838], ["O", 0.3396, 0.04, 0.5602], ["Ho", 0.7235, 0.2558, 0.5689], ["O", 0.6823, 0.5336, 0.8093], ["O", 0.0974, 0.1272, 0.5417], ["Ho", 0.3942, 0.8405, 0.8108], ["O", 0.6167, 0.3119, 0.6256], ["Ho", 0.8145, 0.5974, 0.848], ["Ho", 0.2693, 0.9878, 0.6191], ["Ho", 0.2335, 0.2164, 0.8424], ["Ho", 0.3006, 0.7499, 0.6966], ["Ho", 0.5916, 0.6561, 0.7679], ["O", 0.3991, 0.8896, 0.9807], ["O", 0.1293, 0.8318, 0.6787], ["O", 0.7576, 0.8284, 0.4863], ["O", 0.737, 0.1768, 0.5038], ["Ho", 0.7874, 0.7362, 0.5501], ["O", 0.9206, 0.5266, 0.8984], ["O", 0.6362, 0.1321, 0.9885], ["O", 0.2746, 0.2363, 0.7797], ["O", 0.2537, 0.4371, 0.9556], ["O", 0.8078, 0.9764, 0.8377], ["O", 0.2466, 0.5751, 0.6804], ["Ho", 0.5072, 0.4972, 0.6886], ["O", 0.6127, 0.0878, 0.574], ["O", 0.1452, 0.5798, 0.8615], ["Ho", 0.0517, 0.6519, 0.9087], ["O", 0.7901, 0.9216, 0.5575], ["O", 0.4339, 0.5545, 0.8959], ["Ho", 0.7364, 0.9834, 0.6209], ["O", 0.7494, 0.994, 0.7585], ["O", 0.9046, 0.2861, 0.6845], ["O", 0.6635, 0.2069, 0.789], ["O", 0.6608, 0.8321, 0.6518], ["O", 0.9705, 0.0754, 0.7169], ["O", 0.865, 0.7131, 0.6112], ["O", 0.9117, 0.538, 0.6633], ["O", 0.0095, 0.357, 0.4817], ["O", 0.5045, 0.0621, 0.7214], ["Ho", 0.4102, 0.0307, 0.8855], ["O", 0.0647, 0.2505, 0.8711], ["Ho", 0.3228, 0.5658, 0.8418], ["Ho", 0.3837, 0.3778, 0.9132], ["O", 0.924, 0.9578, 0.6268], ["O", 0.7858, 0.4332, 0.585], ["Ho", 0.6824, 0.1695, 0.9209], ["O", 0.7294, 0.7441, 0.8717], ["O", 0.5365, 0.2923, 0.9477], ["O", 0.0259, 0.8521, 0.7788], ["O", 0.1115, 0.6227, 0.9773], ["O", 0.4866, 0.687, 0.6991], ["O", 0.4698, 0.5323, 0.4817], ["Ho", 0.7736, 0.6714, 0.677], ["Ho", 0.544, 0.7061, 0.8882], ["O", 0.9613, 0.7863, 0.9522], ["O", 0.3292, 0.3804, 0.8485], ["O", 0.3526, 0.9369, 0.4423], ["Ho", 0.1328, 0.6432, 0.531], ["O", 0.0176, 0.9489, 0.4939], ["O", 0.2069, 0.1071, 0.7154], ["Ho", 0.7939, 0.1629, 0.7357], ["Ho", 0.9482, 0.5376, 0.5935], ["Ho", 0.3104, 0.4054, 0.7562], ["O", 0.1439, 0.3856, 0.6401], ["O", 0.1957, 0.9875, 0.9601], ["O", 0.4887, 0.4799, 0.7557]]}, "definitions": "The barrier for holes is the channel's valence edge less the insulator's, and that for electrons is the insulator's conduction edge less the channel's. By our own rule, the glass's valence edge passes over one filled level for every 20 anions, which in oxides usually puts it 0.2 to 0.7 eV under the highest, and with nitrogen can put it further. Its conduction edge passes over up to as many empty levels that are spread over fewer than ten atoms.", "notes_on_the_results": {"caveats": ["The channel has next to no gap in this calculation, and any that the real one has would lower the barrier for electrons."]}, "run_times": ["r²SCAN and HSE06 on the channel's crystal in our DFT code (8 atoms): 55 s on 16 vCPUs (Intel Xeon).", "melt, quench and vibrations of the glass with PET-MAD, 6 runs (95 atoms): 888 to 1,069 s each on 4 vCPUs (Intel Xeon).", "r²SCAN relaxation of the glass in our DFT code, 6 runs (95 atoms): 86 to 418 s each on 16 vCPUs (AMD EPYC).", "levels of the glass in our DFT code, once with HSE06 and twice with dielectric-dependent PBE0, 6 runs (95 atoms): 182 to 625 s each on 16 vCPUs (AMD EPYC, Intel Xeon).", "melt and quench of the insulator on the channel with PET-MAD, 10 runs (229 atoms): 787 to 1,565 s each on 16 vCPUs (AMD EPYC, Intel Xeon).", "r²SCAN relaxation of the stack in our DFT code, 10 runs (229 atoms): 390 to 1,301 s each on 16 vCPUs (AMD EPYC, Intel Xeon)."]}